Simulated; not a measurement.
{"formula": "NaPtAlO4", "space_group": "Imma", "property": "relaxed structure and formation energy", "method": {"name": "r²SCAN", "program": "our DFT code", "known_error": "On oxides and halides in our tests, it missed measured formation enthalpies by 0.07 eV per atom and volumes by 1% on average. Its competing phases and elements may have used any of our builds. Put on one zero, their energies agreed within 0.13 meV per atom in nine of ten, but about one magnetic run in fifty ended in another state."}, "notes": ["A learned potential took the relaxation's first steps, and DFT finished it. No distortion of lower symmetry was looked for, except any that an order of spins or orbitals brings, so the crystal may be unstable against one.", "The values with spin–orbit coupling rest on a further run, with no atom moved. All the others leave it out. In our tests on six compounds, our DFT code and VASP differed by 0.01 eV per atom on average in the coupling's effect on the formation energy.", "The hull is built from a list of measured and predicted phases of these elements, in the same method. Most of those were relaxed by a learned potential and then loosely by DFT, which in a few left the potential's cell as it was.", "In our tests the cohesive energies of 22 transition metals missed by 0.4 eV per atom on average, and a compound carries its elements' errors in proportion.", "A label such as O1 counts that element's sites, in the structure's order.", "The formation energy is relative to bcc Na, fcc Pt, fcc Al and O₂ molecules.", "Our list of phases has no other structure of this formula, so none was compared.", "In our tests on compounds of Rh, Ir, Pd, Pt or Au with oxygen or a halogen, the gap in r²SCAN was typically 30 to 50% narrower than HSE06's, which may itself be too wide."], "structure": {"cell": {"a": 5.771, "b": 6.319, "c": 8.535}, "sites": [["Na", "4e", 0, 0.25, 0.6465], ["Pt", "4a", 0, 0, 0], ["Al", "4c", 0.25, 0.25, 0.25], ["O", "8h", 0, 0.0512, 0.2369], ["O", "8i", 0.2206, 0.25, 0.0238]], "relaxed_in": "r²SCAN", "before_relaxation": {"source": "a calculated one from the Alexandria database", "space_group": "Imma", "cell": {"a": 5.849, "b": 6.399, "c": 8.643}, "sites": [["Na", "4e", 0, 0.25, 0.6463], ["Pt", "4a", 0, 0, 0], ["Al", "4c", 0.25, 0.25, 0.25], ["O", "8h", 0, 0.0517, 0.237], ["O", "8i", 0.2208, 0.25, 0.0242]]}}, "values": {"formation_energy_eV_per_atom": -1.897, "energy_above_hull_meV_per_atom": 0, "cohesive_energy_eV_per_atom": 5.0, "band_gap_eV": 2.34, "gap_is_direct": false, "least_direct_gap_eV": 2.35, "density_g_per_cm3": 6.6, "volume_Å3_per_atom": 11.11, "magnetic_order": "none", "formation_energy_with_spin_orbit_eV_per_atom": -1.908, "band_gap_with_spin_orbit_eV": 2.29, "least_direct_gap_with_spin_orbit_eV": 2.29, "dimensions_of_bonding": 3, "is_polar": false, "nearest_neighbours_Å": {"Al–O": 1.92, "Pt–O": 2.04, "Na–O": 2.15}, "neighbours": {"Na": "4 O (2 at 2.15 and 2 at 2.17 Å) [NaO₄ tetrahedron, angles 96 to 125°]", "Pt": "6 O (4 at 2.04 and 2 at 2.05 Å) [PtO₆ octahedron, angles 77 to 103°]", "Al": "6 O (4 at 1.92 and 2 at 1.94 Å) [AlO₆ octahedron, angles 82 to 98°]", "O1": "2 Al at 1.92 Å, 1 Pt at 2.05 Å and 1 Na at 2.15 Å", "O2": "1 Al at 1.94 Å, 2 Pt at 2.04 Å and 1 Na at 2.17 Å"}, "shortest_distances_of_other_pairs_Å": {"Al–Al": 2.89, "Pt–Al": 3.02, "Pt–Pt": 3.16, "Na–Na": 3.38, "Na–Pt": 3.41, "Na–Al": 3.58}, "lowest_mixture_of_other_formulas": [{"formula": "Na2PtO3", "space_group": "Fddd", "share_of_atoms": 0.429, "formation_energy_eV_per_atom": -1.335, "structure_is_from": "the Materials Project"}, {"formula": "Al2O3", "space_group": "R-3c", "share_of_atoms": 0.357, "formation_energy_eV_per_atom": -3.308, "structure_is_from": "the Materials Project"}, {"formula": "PtO2", "space_group": "Pnnm", "share_of_atoms": 0.214, "formation_energy_eV_per_atom": -0.625, "structure_is_from": "the Materials Project"}], "energy_above_that_mixture_meV_per_atom": -9}, "notes_on_the_results": {"notes": ["Through its 4 O, Na shares corners with 6 Pt and 6 Al. Through its 6 O, Pt shares edges with 2 Pt and 4 Al, and corners with 6 Na. Through its 6 O, Al shares edges with 4 Pt and 2 Al, and corners with 6 Na.", "The relaxed crystal is itself among the listed phases, one from Alexandria.", "No moments survive from a start with parallel spins.", "The band gap is indirect, from Γ to the zone-boundary point k = (0, 0, 1). The least direct gap lies at the zone-boundary point k = (0, 0, 1). Here k is in the reciprocal axes of the conventional cell."]}, "run_times": {"relaxation_and_ground_state": ["The learned potential PET-MAD, first guess at the structure, which DFT may not use (14 atoms): 12 s on 4 vCPUs (Intel Xeon).", "Our DFT code, r²SCAN single point, 3 runs (14 atoms): from 5 s (48 k-points) to 19 s (288 k-points) on 4 vCPUs, summing to 31 s.", "Our DFT code, r²SCAN relaxation (14 atoms, 4×4×4 k-mesh, 5 steps): 14 s on 4 vCPUs (Intel Xeon).", "Our DFT code, r²SCAN single point with band energies, 3 runs (14 atoms, 4×4×4 k-mesh): from 11 s (bands at 93 k-points) to 13 s (bands at 21 k-points) on 4 vCPUs, summing to 36 s.", "Our DFT code, r²SCAN+SOC single point with band energies (14 atoms, 48 k-points, bands at 11 k-points): 5 s on 16 vCPUs (AMD EPYC).", "Together these used 7.5 vCPU-minutes."]}}